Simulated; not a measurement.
{"material": "amorphous SiO₂/largely crystalline HfO₂ with an oxide layer of B, at 3.6×10¹⁴ cations/cm²", "family": "thinner and thicker dipole layers between amorphous silica and largely crystalline hafnia", "design": {"dopant": "B", "codopant": null, "share": 50, "cations": 4}, "added_cations_1e14_per_cm2": {"B": 3.63}, "method": "Learned potentials made this structure. NEP89 quenched the two films, and PET-MAD relaxed them, and then, with every mass set to 25 u, melted the middle of the stack at 5000 K, held it at 3200 K for 4.5 ps, cooled it to 1400 K in 9 ps and then to 100 K, and relaxed it. r²SCAN at 500 eV (PAW, Γ point, dipole correction) then relaxed it for up to 12 steps, towards 0.12 eV/Å. Atoms tagged 0 stayed where the potentials put them, and those tagged 2 moved as one body. The undoped stacks' and crystalline oxides' values were calculated beforehand in the DFT code, with the same PAW files. A threshold shift is the vacuum step of a blank, which is the same stack with a layer of HfO₂, less this stack's. The blank's layer has as many cations as this one. What HSE06 adds to the blank is taken from a blank with eight. No cell was tested for whether bonds still join the silica to the hafnia.", "check_against_measurements": "At this dose the method failed its check. With La, Al and Y, mean shifts from the blank were 0.165 V off, where predicting no shift gives 0.166, though the three came out in the measured order. From the stack with no layer, which wasn't the check's zero, they were 0.05 V off. The measured values were interpolated or scaled from other doses, and the other elements and quantities are unchecked at this one. No measured shift was compared for B.", "limits": "There is no silicon channel, gate metal or fixed charge, and the layer was put at the interface by hand. The potentials have no explicit long-range electrostatics. PET-MAD's energies favour large dipoles more than r²SCAN's do, so it probably exaggerates differences between layers. The slab's free faces can set its gap. The melt's height is fixed by an assumed volume for each oxide, which the added thickness mostly repeats.", "note": "This is one small glass. Its step scatters from glass to glass by 0.6 to 1.2 V, depending on the layer, so only the mean of many is a prediction. A state's shares are as the DFT code divides it among the atoms, and another division would give other shares.", "zero_of_the_shifts": "The blank only adds HfO₂ to HfO₂, which should shift nothing, yet its vacuum step lies 0.21 ± 0.05 V from that of the stack with no layer, for an unknown cause. So the zero of these shifts is unsure by about that much, and those from the blank were mostly more negative than the measured ones. This layer's mean shift is negative from the blank and positive from the stack with no layer, so the calculation doesn't show which way it moves a threshold.", "threshold_shift_of_all_cells_V": {"mean": -0.098, "standard_error": 0.08, "cells": 127, "mean_from_the_stack_with_no_layer": 0.111}, "left_out_of_the_mean_because": "the gap was under 0.2 eV", "r2SCAN": {"vacuum_step_hafnia_less_silica_eV": -3.354, "slab_gap_eV": 0.037, "highest_filled_state_shares": {"Si": 0.05, "O": 0.95, "Hf": 0.0, "B": 0.0}, "lowest_empty_state_shares": {"Si": 0.0, "O": 0.37, "Hf": 0.61, "B": 0.02}, "threshold_shift_V": 1.698, "largest_force_left_eV_per_angstrom": 0.301, "dopants": {"B": {"effective_coordination_number": 2.9, "oxygen_bond_angstrom": 1.368, "share_of_its_oxygens_on_Si": 0.18, "share_of_its_oxygens_on_Hf": 0.82}}, "Si_O_Si_bridges": 41, "oxygens_on_one_Si": 14, "O_O_bonds": 0}, "structure_from_the_learned_potentials": {"cell_angstrom": [10.5, 10.5, 28.0], "elements": "Si O O Si O O Si O O O O O O O O O O O Si Si O Si O O O O Si Si O O Si O O Si Si O Si O Si Si O O O O Si Si O O O O O O O Si Si O O O Si Si Si O O Si O O O Si O O O Si O O O O Hf O O O O Hf O O O O Hf O O O O O O Hf O Hf O O Hf O O O O Hf Hf Hf Hf Hf O Hf Hf Hf Hf O Hf Hf Hf O Hf O O O O Hf O Hf O O O O O O O O O O Hf O O Hf O Hf O O O O B B O O B O O B", "tags": "0010011010001101100100001001101110110010011110000110110111001001011101011112112111121122221212222122122211212111212211221112211122121222112221121111111111", "positions_angstrom": [[9.808, 4.388, 6.256], [6.827, 3.411, 8.05], [10.054, 7.048, 12.202], [0.954, 9.727, 6.703], [6.502, 7.398, 5.707], [5.003, 6.82, 10.055], [3.022, 4.512, 9.43], [2.878, 5.903, 8.612], [8.554, 7.524, 10.051], [0.759, 0.532, 5.718], [5.803, 4.938, 6.259], [9.678, 7.114, 7.711], [5.451, 6.027, 12.474], [3.831, 1.65, 11.852], [9.866, 4.404, 7.871], [3.108, 8.398, 9.441], [5.767, 0.175, 12.644], [4.779, 7.23, 7.544], [6.358, 0.833, 6.691], [5.224, 10.063, 14.057], [8.28, 4.0, 5.862], [10.03, 7.358, 6.148], [0.396, 3.266, 5.763], [7.738, 0.859, 7.59], [6.181, 4.516, 10.419], [0.888, 8.255, 6.022], [6.811, 3.658, 6.453], [10.054, 7.248, 10.601], [2.365, 9.984, 11.424], [4.859, 0.7, 7.408], [0.046, 4.377, 9.346], [2.824, 5.651, 18.813], [5.96, 2.813, 12.857], [3.263, 0.778, 7.842], [5.832, 3.33, 9.356], [3.571, 4.834, 10.96], [3.914, 7.117, 8.888], [10.159, 9.804, 7.725], [5.432, 1.635, 11.855], [6.037, 6.415, 6.903], [4.265, 3.652, 8.869], [1.016, 4.399, 12.547], [5.934, 1.97, 10.331], [1.588, 3.825, 9.281], [5.066, 5.53, 10.998], [0.844, 1.93, 6.568], [7.196, 6.24, 8.061], [6.655, 10.052, 5.71], [10.175, 5.834, 5.581], [1.403, 1.961, 11.273], [0.117, 5.883, 9.932], [2.39, 1.992, 7.131], [0.566, 8.452, 10.21], [2.642, 1.014, 10.958], [7.415, 8.677, 6.105], [6.579, 9.911, 15.064], [9.913, 3.498, 10.589], [3.14, 0.973, 9.433], [9.21, 0.554, 8.237], [8.287, 7.394, 8.48], [0.368, 3.055, 11.846], [6.299, 2.237, 5.847], [8.869, 8.301, 5.46], [2.103, 8.553, 10.707], [10.222, 1.77, 7.768], [7.316, 4.651, 14.245], [4.441, 8.577, 14.233], [6.188, 3.439, 14.313], [7.6, 8.695, 7.747], [9.008, 0.447, 9.811], [2.43, 9.941, 7.371], [8.588, 4.913, 15.254], [4.89, 4.371, 14.834], [8.362, 8.729, 16.153], [4.412, 6.525, 16.42], [6.271, 9.021, 22.528], [5.224, 6.569, 14.258], [9.821, 7.509, 17.935], [2.773, 9.024, 22.53], [6.133, 5.214, 18.853], [9.71, 6.012, 14.815], [10.153, 7.675, 15.91], [7.974, 5.467, 16.652], [4.518, 6.619, 20.526], [1.547, 6.408, 16.57], [9.725, 10.2, 18.806], [4.516, 2.621, 22.102], [9.769, 6.582, 22.487], [1.02, 9.343, 20.717], [2.77, 3.769, 22.54], [2.546, 10.476, 18.602], [6.267, 1.328, 22.473], [3.041, 6.253, 14.375], [2.77, 10.458, 20.997], [1.012, 1.373, 20.517], [6.272, 10.459, 21.0], [4.516, 1.368, 20.517], [1.892, 0.918, 15.515], [9.771, 10.463, 21.003], [9.771, 9.026, 22.535], [9.916, 5.007, 18.863], [4.521, 9.341, 20.711], [8.02, 1.372, 20.521], [4.521, 7.875, 22.107], [0.678, 0.319, 17.654], [7.967, 4.54, 18.376], [1.017, 2.621, 22.107], [4.777, 6.762, 18.488], [6.264, 3.77, 22.53], [1.196, 6.337, 13.006], [7.732, 1.298, 16.624], [0.193, 2.232, 15.002], [8.022, 7.875, 22.108], [9.668, 0.837, 16.12], [6.268, 5.209, 21.006], [2.768, 5.21, 21.013], [0.913, 6.263, 18.51], [3.208, 3.315, 17.274], [1.02, 7.877, 22.112], [9.768, 1.33, 22.478], [9.262, 3.472, 15.539], [1.094, 7.936, 14.461], [4.122, 0.661, 14.594], [9.77, 5.212, 21.014], [8.023, 6.621, 20.525], [8.111, 8.811, 18.406], [7.137, 10.441, 17.908], [6.358, 7.923, 18.471], [8.02, 4.095, 20.72], [8.024, 9.344, 20.715], [1.052, 9.06, 16.662], [2.77, 6.582, 22.483], [6.547, 2.288, 15.368], [2.766, 1.328, 22.468], [1.019, 4.096, 20.725], [6.273, 6.579, 22.478], [2.7, 7.967, 15.705], [1.613, 3.633, 15.624], [4.515, 4.092, 20.715], [8.018, 2.623, 22.107], [9.767, 3.772, 22.539], [3.271, 4.849, 15.966], [10.209, 2.26, 13.139], [1.016, 6.624, 20.529], [0.958, 2.327, 17.499], [2.326, 7.352, 11.789], [7.245, 8.709, 15.304], [3.138, 0.439, 15.504], [3.513, 9.912, 16.445], [7.85, 2.705, 17.919], [1.951, 3.006, 16.91], [3.329, 8.262, 18.008], [6.875, 7.548, 14.757], [3.16, 9.591, 17.799]]}, "structure_after_r2SCAN": {"cell_angstrom": [10.5, 10.5, 28.0], "elements": "Si O O Si O O Si O O O O O O O O O O O Si Si O Si O O O O Si Si O O Si O O Si Si O Si O Si Si O O O O Si Si O O O O O O O Si Si O O O Si Si Si O O Si O O O Si O O O Si O O O O Hf O O O O Hf O O O O Hf O O O O O O Hf O Hf O O Hf O O O O Hf Hf Hf Hf Hf O Hf Hf Hf Hf O Hf Hf Hf O Hf O O O O Hf O Hf O O O O O O O O O O Hf O O Hf O Hf O O O O B B O O B O O B", "tags": "0010011010001101100100001001101110110010011110000110110111001001011101011112112111121122221212222122122211212111212211221112211122121222112221121111111111", "positions_angstrom": [[9.808, 4.388, 6.256], [6.827, 3.411, 8.05], [10.129, 6.87, 12.163], [0.954, 9.727, 6.703], [6.502, 7.398, 5.707], [4.982, 6.83, 10.07], [3.014, 4.5, 9.406], [2.878, 5.903, 8.612], [8.579, 7.447, 10.056], [0.759, 0.532, 5.718], [5.803, 4.938, 6.259], [9.678, 7.114, 7.711], [5.433, 5.993, 12.454], [3.798, 1.683, 11.841], [9.866, 4.404, 7.871], [3.095, 8.393, 9.433], [5.818, 0.264, 12.504], [4.779, 7.23, 7.544], [6.358, 0.833, 6.691], [5.333, 10.151, 13.916], [8.28, 4.0, 5.862], [10.03, 7.358, 6.148], [0.396, 3.266, 5.763], [7.738, 0.859, 7.59], [6.177, 4.537, 10.395], [0.888, 8.255, 6.022], [6.811, 3.658, 6.453], [10.09, 7.191, 10.572], [2.418, 9.943, 11.455], [4.859, 0.7, 7.408], [0.068, 4.352, 9.319], [3.018, 5.754, 18.427], [5.843, 2.936, 12.838], [3.263, 0.778, 7.842], [5.836, 3.349, 9.334], [3.542, 4.823, 10.952], [3.914, 7.117, 8.888], [10.159, 9.804, 7.725], [5.404, 1.724, 11.815], [6.037, 6.415, 6.903], [4.265, 3.652, 8.869], [0.962, 4.121, 12.79], [5.919, 2.013, 10.307], [1.6, 3.779, 9.264], [5.044, 5.518, 10.978], [0.844, 1.93, 6.568], [7.196, 6.24, 8.061], [6.655, 10.052, 5.71], [10.175, 5.834, 5.581], [1.375, 1.884, 11.222], [0.214, 5.858, 9.896], [2.39, 1.992, 7.131], [0.57, 8.437, 10.264], [2.651, 0.971, 10.946], [7.415, 8.677, 6.105], [6.702, 9.99, 14.844], [9.916, 3.526, 10.591], [3.163, 0.942, 9.436], [9.21, 0.554, 8.237], [8.287, 7.394, 8.48], [0.294, 2.91, 11.801], [6.299, 2.237, 5.847], [8.869, 8.301, 5.46], [2.115, 8.525, 10.714], [10.222, 1.77, 7.768], [7.414, 4.758, 14.079], [4.504, 8.695, 14.082], [6.211, 3.61, 14.244], [7.6, 8.695, 7.747], [9.05, 0.476, 9.796], [2.43, 9.941, 7.371], [8.709, 5.015, 15.051], [5.032, 4.575, 14.924], [8.519, 8.846, 15.894], [4.594, 6.816, 16.317], [6.464, 9.145, 22.348], [5.317, 6.628, 14.21], [9.985, 7.717, 17.713], [2.965, 9.147, 22.35], [6.32, 5.471, 18.685], [9.917, 6.043, 14.659], [10.3, 7.797, 15.673], [8.15, 5.644, 16.441], [4.71, 6.742, 20.346], [1.658, 6.649, 16.393], [9.939, 10.357, 18.633], [4.708, 2.744, 21.922], [9.962, 6.706, 22.307], [1.212, 9.466, 20.537], [2.962, 3.892, 22.36], [2.683, 10.646, 18.457], [6.459, 1.451, 22.293], [3.145, 6.317, 14.351], [2.962, 10.582, 20.817], [1.204, 1.496, 20.337], [6.464, 10.582, 20.82], [4.708, 1.491, 20.337], [2.109, 1.168, 15.445], [9.963, 10.586, 20.823], [9.964, 9.149, 22.355], [10.121, 5.248, 18.694], [4.713, 9.464, 20.531], [8.212, 1.495, 20.341], [4.714, 7.998, 21.927], [0.85, 0.522, 17.424], [8.171, 4.846, 18.216], [1.209, 2.744, 21.927], [5.018, 7.075, 18.326], [6.457, 3.893, 22.35], [1.268, 6.218, 12.967], [8.048, 1.711, 16.417], [0.424, 2.487, 14.73], [8.215, 7.998, 21.928], [9.945, 1.082, 15.925], [6.46, 5.332, 20.826], [2.961, 5.333, 20.833], [1.085, 6.541, 18.326], [3.422, 3.343, 17.133], [1.213, 8.0, 21.932], [9.96, 1.453, 22.298], [9.334, 3.541, 15.357], [1.198, 8.0, 14.204], [4.308, 0.786, 14.519], [9.962, 5.336, 20.834], [8.215, 6.744, 20.345], [8.334, 9.11, 18.087], [7.439, 10.736, 17.561], [6.565, 8.25, 18.358], [8.213, 4.218, 20.54], [8.216, 9.467, 20.535], [1.194, 9.242, 16.37], [2.962, 6.705, 22.303], [6.654, 2.469, 15.278], [2.958, 1.451, 22.288], [1.211, 4.219, 20.545], [6.465, 6.702, 22.298], [2.801, 8.159, 15.409], [1.719, 3.89, 15.67], [4.707, 4.215, 20.535], [8.21, 2.746, 21.927], [9.959, 3.895, 22.359], [3.361, 5.106, 16.174], [10.109, 2.078, 13.041], [1.208, 6.747, 20.349], [1.158, 2.483, 17.519], [2.356, 7.281, 11.754], [7.374, 8.814, 15.071], [3.333, 0.617, 15.437], [3.657, 10.042, 16.345], [8.09, 3.004, 17.83], [2.121, 3.13, 16.852], [3.449, 8.433, 18.009], [6.997, 7.635, 14.568], [3.291, 9.733, 17.689]]}, "run_times": ["melt and quench of 2 cells with the learned potential PET-MAD, 64 runs (154 atoms): 2,157 to 5,452 s each on 4 vCPUs (AMD EPYC, Intel Xeon).", "r²SCAN relaxation, 128 runs (154 atoms): 102 to 802 s each on 16 vCPUs (AMD EPYC, Intel Xeon).", "HSE06 single point, 4 runs (154 atoms): 323 to 417 s each on 16 vCPUs (AMD EPYC)."]}